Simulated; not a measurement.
{"formula": "LaYPTe", "space_group": "R3m", "property": "electric field gradients and quadrupole couplings", "method": {"name": "r²SCAN+rVV10", "program": "dft", "known_error": "In our tests on 74 crystals, 83 quadrupole couplings of various elements lay typically 10% from the measured ones, and within 25% four times in five, though small ones can be far off."}, "notes": ["The gradients are for atoms at rest. Vzz is the tensor's principal value of largest size. A coupling is the size of eQVzz/h, for the isotope's tabulated quadrupole moment Q (Stone, IAEA, INDC(NDS)-0833, 2021).", "Spin–orbit coupling is left out, which can move the gradients at and beside Te. In our tests it moved some heavy elements' by next to nothing, and Bi's in Bi₂Se₃ by over half."], "caution": "Some of these results are doubtful; see the notes after them.", "values": {"sites": {"La": {"Vzz_1e21_V_per_m2": -0.66, "asymmetry": 0.0, "Vzz_axis": "along c", "isotope": "139La", "quadrupole_coupling_size_MHz": 3.29, "highest_NQR_line_MHz": 0.706}, "Y": {"Vzz_1e21_V_per_m2": -1.8, "asymmetry": 0.0}, "P": {"Vzz_1e21_V_per_m2": 0.12, "asymmetry": 0.0}, "Te": {"Vzz_1e21_V_per_m2": 3.55, "asymmetry": 0.0}}}, "structure": {"cell": {"a": 4.175, "c": 22.462}, "sites": [["La", "3a", 0, 0, 0], ["Y", "3a", 0, 0, 0.1929], ["P", "3a", 0, 0, 0.5933], ["Te", "3a", 0, 0, 0.4337]], "relaxed_in": "r²SCAN+rVV10", "starting_structure": "a calculated one from the Alexandria database"}, "ground_state": {"method": "r²SCAN+rVV10", "program": "dft", "energy_above_hull_meV_per_atom": 94, "magnetic_order": "none"}, "notes_on_the_results": {"notes": ["At Y, P and Te, a coarser mesh of k-points may change the gradient by up to a quarter, or by 0.04 × 10²¹ V/m² where it is small."]}, "run_times": {"this_property": ["r²SCAN+rVV10 single point with electric field gradients, 2 runs (4 atoms): 13 s (4,000 k-points) and 22 s (10,584 k-points) on 16 vCPUs (AMD EPYC)."]}}